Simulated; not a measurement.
{"formula": "FeCrF5", "space_group": "P-1", "property": "surface energy and band edges", "of": {"face": "(0 1 0)", "termination": "half a plane of Fe, with 2 F at 0.87 Å beneath it as cut"}, "method": {"name": "r²SCAN+U (U = 2.5 eV on Fe and 1 eV on Cr) on a slab", "program": "dft"}, "notes": ["The cut leaves half of one plane on each side, and a face that ends in a whole plane can have very different values.", "The cut breaks 16.7 Fe–F (1.93 to 2.30 Å) bonds per nm², for the two new faces together.", "The slab is bare and stoichiometric. A learned potential (PET-OMat) chose its cut and starting positions, from which r²SCAN+U relaxed it, with its middle held.", "The remaining notes are on the crystal's structure and ground state.", "In our tests on five chlorides and bromides, the gap in r²SCAN with a U was up to 1.5 eV too narrow. We have tested no fluoride, whose gap may be several eV too narrow.", "r²SCAN+U can choose the wrong magnetic order, or give one to a crystal that really has none.", "With a U, an order of the d orbitals can distort a crystal far more than it really does."], "caution": "Some of these results are doubtful; see the notes after them.", "structure": {"cell": {"a": 5.189, "b": 5.349, "c": 7.392, "alpha": 98.69, "beta": 110.15, "gamma": 106.46}, "sites": [["Fe", "2i", 0.2485, 0.4995, 0.7466], ["Cr", "1a", 0, 0, 0], ["Cr", "1f", 0.5, 0, 0.5], ["F", "2i", 0.1392, 0.7861, 0.8544], ["F", "2i", 0.2178, 0.6739, 0.4923], ["F", "2i", 0.2569, 0.9603, 0.2343], ["F", "2i", 0.2987, 0.3234, 0.0164], ["F", "2i", 0.3128, 0.2063, 0.6038]], "relaxed_in": "r²SCAN+U (U = 2.5 eV on Fe and 1 eV on Cr)", "starting_structure": "a calculated one from the Alexandria database", "slab": {"atoms": 42, "thickness_A": 14.8, "surface_cell": {"a": 5.19, "b": 7.43, "gamma": 110.8}}}, "values": {"surface_energy_J_per_m2": null, "ionisation_energy_eV": null, "electron_affinity_eV": null}, "ground_state": {"method": "r²SCAN+U", "program": "dft", "energy_above_hull_meV_per_atom": 33, "magnetic_order": "ferrimagnetic"}, "notes_on_the_results": {"notes": ["Those differ slightly, which adds to the error of any difference between the runs, and can by itself fail a check.", "More than 3.5 Å below the face, neighbouring atoms move 0.7 Å against each other as the slab relaxes, so it may no longer be a piece of this crystal. So its figures are unreliable, and none is given as a value.", "In the slab, the orbitals that have a U started from the crystal's own filling. The free atoms were slightly shaken. Some or all of the outer Cr and Fe ions ended in another filling than the crystal's. The outer ions' other fillings weren't searched, and one may lie lower.", "The remaining notes are on the crystal's structure and ground state.", "The crystal's relaxation moved far from the starting structure.", "The crystal's relaxation began in space group C2/c with 14 atoms in the primitive cell, and didn't keep that symmetry."], "on_the_method": {"known_error": "None applies, since it gives no value."}}, "run_times": {"this_property": ["The learned potential PET-OMat, first guess at the structure, which DFT may not use (14 atoms): 12 s on 4 vCPUs (AMD EPYC).", "The learned potential PET-OMat, screening and relaxations of candidate slabs, 5 runs: from 2.1 min (at most 96 atoms, 1 face) to 11 min (at most 96 atoms, 14 faces) on 16 vCPUs, summing to 28 min.", "r²SCAN+U relaxation in a fixed cell, 5 runs (spin-polarised): from 21 s (14 atoms, 72 k-points, 5 steps) to 4.9 min (126 atoms, 6 k-points, cell with vacuum, 6 steps) on 16 vCPUs, summing to 11 min.", "r²SCAN+U single point, 7 runs (spin-polarised): from 5 s (14 atoms, 72 k-points) to 3.3 min (84 atoms, 8 k-points, cell with vacuum) on 16 vCPUs, summing to 8.6 min.", "r²SCAN+U single point (14 atoms, 60 k-points, spin-polarised): 18 s on 4 vCPUs (AMD EPYC).", "r²SCAN+U single point with band energies (126 atoms, 8 k-points, bands at 17 k-points, spin-polarised, cell with vacuum): 6.2 min on 16 vCPUs (AMD EPYC).", "r²SCAN+U single point with band energies (14 atoms, 48 k-points, bands at 1 k-point, spin-polarised): 16 s on 4 vCPUs (AMD EPYC).", "HSE06 single point with band energies (14 atoms, 48 k-points, bands at 6 k-points, spin-polarised): 98 s on 16 vCPUs (Intel Xeon).", "HSE06 single point, with its SCF unconverged, 2 runs (84 atoms, 2 k-points, spin-polarised, cell with vacuum): 21 to 32 min each on 32 vCPUs (Intel Xeon).", "r²SCAN+U relaxation in a fixed cell (42 atoms, 12 k-points, spin-polarised, cell with vacuum, 8 steps): 12 min on 16 vCPUs (AMD EPYC).", "r²SCAN+U relaxation in a fixed cell (42 atoms, 9 k-points, spin-polarised, cell with vacuum, 10 steps): 50 min on 32 vCPUs (Intel Xeon).", "r²SCAN+U relaxation in a fixed cell, with its SCF unconverged (42 atoms, 9 k-points, spin-polarised, cell with vacuum): 6.1 min on 16 vCPUs (AMD EPYC).", "Together these used 75 vCPU-hours.", "These runs were for 3 cuts of its faces together."]}}